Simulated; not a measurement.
{"formula": "Al10Si2O19", "space_group": "Pm", "property": "spontaneous polarisation and its reversal", "method": {"name": "r²SCAN, by the Berry phase along a path from a relaxed non-polar structure, at 0 K", "program": "The DFT code, with our own scripts for that structure, the path, the branch and the barrier", "known_error": "The error of these figures isn't known, since our tests against measurement counted no such run."}, "notes": ["Of three far references that were found, DFT was given only the one that a learned potential, PET-OMat, chose after relaxing each itself. No value here is the potential's.", "References were sought only in the crystal's primitive cell. An antipolar order that needs a larger cell wasn't tried, and could lie far lower, even below the crystal.", "The search can miss a real ferroelectric, as in our tests it did NaNO₂, which reverses by turning its groups.", "The remaining notes are on the crystal's structure and ground state.", "The gap in r²SCAN is typically 20 to 30% too narrow, by our tests."], "caution": "Some of these results are doubtful; see the notes after them.", "values": {"spontaneous_polarisation_μC_per_cm2": null, "switching_barrier_upper_bound_meV_per_atom": null, "polar_well_depth_upper_bound_meV_per_atom": null, "ideal_switching_field_upper_bound_MV_per_cm": null}, "structure": {"cell": {"a": 7.446, "b": 2.896, "c": 16.071, "beta": 90.77}, "sites": [["Al", "1a", 0, 0, 0], ["Al", "1a", 0.0021, 0, 0.4744], ["Al", "1a", 0.0975, 0, 0.2963], ["Al", "1a", 0.1961, 0, 0.7312], ["Al", "1a", 0.5888, 0, 0.0204], ["Al", "1a", 0.6997, 0, 0.3159], ["Al", "1b", 0.3169, 0.5, 0.8974], ["Al", "1b", 0.3697, 0.5, 0.4115], ["Al", "1b", 0.8456, 0.5, 0.1585], ["Al", "1b", 0.8623, 0.5, 0.6374], ["Si", "1a", 0.4932, 0, 0.5828], ["Si", "1a", 0.693, 0, 0.8464], ["O", "1a", 0.1811, 0, 0.9324], ["O", "1a", 0.2323, 0, 0.4566], ["O", "1a", 0.347, 0, 0.6514], ["O", "1a", 0.4783, 0, 0.858], ["O", "1a", 0.5186, 0, 0.3842], ["O", "1a", 0.6947, 0, 0.6243], ["O", "1a", 0.7127, 0, 0.1102], ["O", "1a", 0.78, 0, 0.9413], ["O", "1a", 0.9135, 0, 0.3719], ["O", "1a", 0.986, 0, 0.6801], ["O", "1a", 0.9796, 0, 0.2033], ["O", "1b", 0.213, 0.5, 0.7909], ["O", "1b", 0.2241, 0.5, 0.3146], ["O", "1b", 0.469, 0.5, 0.9965], ["O", "1b", 0.4888, 0.5, 0.5296], ["O", "1b", 0.6991, 0.5, 0.2562], ["O", "1b", 0.7496, 0.5, 0.8023], ["O", "1b", 0.9376, 0.5, 0.5295], ["O", "1b", 0.9916, 0.5, 0.0575]], "relaxed_in": "r²SCAN", "starting_structure": "a calculated one from the Materials Project"}, "ground_state": {"method": "r²SCAN", "program": "dft", "energy_above_hull_meV_per_atom": 75, "magnetic_order": "none"}, "notes_on_the_results": {"notes": ["This run failed a check, so its figures are only in these notes, as calculated, and aren't given as values. The route that was found is so long and so high that it says little of the crystal's own polarisation.", "The polarisation came out as 5.4 μC/cm², along [−0.26 0 1]. The polarisation is the change from the reference, a non-polar structure halfway to the reversed crystal, on the one branch that the Berry phase follows over 12 points of a path from there to the crystal, which are interpolated and not relaxed. It is the charge that this route carries, and one that moves other atoms, or turns whole molecules, can give another size or the opposite sign.", "Relaxed with its symmetry held, the reference has space group P-1, and came out 246 meV per atom above the crystal.", "With its own axes and origin, it has a = 2.992 Å, b = 7.261 Å, c = 16.266 Å, alpha = 81.78°, beta = 87.37° and gamma = 87.61°, with Al at 1a (0, 0, 0), Al at 1g (0, 0.5, 0.5), Al at 2i (0.0074, 0.991, 0.8012), Al at 2i (0.0437, 0.4292, 0.2181), Al at 2i (0.2651, 0.6309, 0.9476), Al at 2i (0.4992, 0.7084, 0.3278), Si at 2i (0.0329, 0.9148, 0.6312), O at 1d (0.5, 0, 0), O at 2i (0.0066, 0.81, 0.7284), O at 2i (0.0188, 0.1346, 0.6351), O at 2i (0.0211, 0.5819, 0.2906), O at 2i (0.079, 0.8634, 0.8961), O at 2i (0.2555, 0.37, 0.9916), O at 2i (0.4432, 0.5615, 0.8402), O at 2i (0.4511, 0.1395, 0.4074), O at 2i (0.4994, 0.5735, 0.4322) and O at 2i (0.499, 0.8857, 0.2272).", "From the reference to the crystal, the crystal's sites move along the polarisation by Al1 −0.30, Al2 +0.45, Al3 +0.21, Al4 −0.22, Al5 −0.30, Al6 +1.13, Al7 −0.23, Al8 −0.20, Al9 −0.32, Al10 +1.15, Si1 −0.38, Si2 −0.39, O1 −0.26, O2 −0.68, O3 +0.19, O4 −0.27, O5 +0.60, O6 +0.37, O7 −0.37, O8 −0.41, O9 −0.18, O10 +0.18, O11 −0.71, O12 −0.29, O13 +1.35, O14 −0.23, O15 +1.24, O16 +0.17, O17 −0.48, O18 +0.08 and O19 −0.30 Å, measured from the mean of the O atoms. The largest shift in any direction is 1.82 Å, of O.", "Barrier to reversal: at most 821 meV per atom, at 43% of the way from the crystal to the reference. The points between the two are interpolated and not relaxed, so the hump may be far smaller or absent on a better path, and another route could be easier. Without the hump, the barrier would be the reference's own height.", "No switching field is given, since the polarisation, as interpolated over 8 even steps, grows only slowly along part of the path, or falls there.", "The path has a gap at every point that was calculated, and the reference's is 2.68 eV.", "The search found only far references, which take a large shear, or a shift of over 1.2 Å for some atom or 0.56 Å as a root mean square. A real crystal may well not switch by so long a route.", "A path with a barrier of over 300 meV per atom doesn't show that a field could reverse the crystal.", "The remaining notes are on the crystal's structure and ground state.", "Learned potentials relaxed some other structures of this formula and put them higher, and DFT didn't calculate them, so one may still be lower."]}, "run_times": {"this_property": ["The learned potential PET-OMat, screening of polarisation-switching paths (31 atoms, 3 paths): 35 s on 4 vCPUs (AMD EPYC).", "r²SCAN relaxation, 2 runs (31 atoms): 10 s (30 k-points, 2 steps) and 27 s (32 k-points, 18 steps) on 16 vCPUs (AMD EPYC).", "r²SCAN single point (31 atoms, 120 k-points): 15 s on 16 vCPUs (AMD EPYC).", "r²SCAN single point with band energies, 3 runs (31 atoms, 30 k-points): from 7 s (bands at 15 k-points) to 17 s (bands at 99 k-points) on 16 vCPUs (AMD EPYC), summing to 35 s.", "r²SCAN single point with Berry-phase polarisation, 12 runs (31 atoms, 72 k-points): 14 to 18 s each on 16 vCPUs, summing to 3.3 min.", "Together these used 78 vCPU-minutes."]}}